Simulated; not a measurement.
{"formula": "Ti4CAs2P", "space_group": "P-3m1", "property": "optical response and colour of a metal", "method": {"name": "r²SCAN", "program": "dft", "known_error": "In our tests on 21 metals, its reflectance near 633 nm missed the measured one by 4 percentage points in the median, but by 19 to 28 in copper, TiN and AuAl₂, and in an earlier test by 38 in VN."}, "notes": ["The spectrum is that of independent particles, without local fields or spin–orbit coupling. The free electrons' damping isn't calculated, but taken as 0.1 eV. The transitions between bands are smeared by 0.1 eV, and their lifetimes, which would smooth peaks and dips, are left out.", "A reflectance is a flat surface's at normal incidence, and the colour is that of its mirror reflection in daylight. They and ε are means over polarisations. The film is free-standing and has that mean ε, and the sunlight is AM1.5G. The sphere is far smaller than the wavelength, and a value for a range is a mean over photon energy.", "The lowest plasmon is taken as the first energy at which ε₁ rises through zero with an ε₂ under 2, or under 5 if that zero is sharp. The strongest peak of energy loss can lie far higher. Over 8 eV ε₁ often grazes zero, so the plasmon can be many eV wide, and another zero could have counted. Its energy hasn't been tested against measurement."], "structure": {"cell": {"a": 3.379, "c": 11.904}, "sites": [["Ti", "2d", "1/3", "2/3", 0.0927], ["Ti", "2d", "1/3", "2/3", 0.3818], ["C", "1a", 0, 0, 0], ["As", "2d", "1/3", "2/3", 0.76], ["P", "1b", 0, 0, 0.5]], "relaxed_in": "r²SCAN", "starting_structure": "a calculated one from the Open Quantum Materials Database"}, "values": {"unscreened_plasma_energy_of_free_electrons_eV": 3.17, "least_unscreened_plasma_energy_over_polarisations_eV": 2.51, "polarisation_of_plasmon_and_onset": "across c", "lowest_plasmon_eV": 20.03, "interband_onset_eV": null, "reflectance_percent": {"450 nm": 45, "550 nm": 49, "633 nm": 53, "650 nm": 54}, "permittivity_at_633_nm": {"ε1": 0.49, "ε2": 19}, "interband_ε2": {"0.5 eV": 33, "0.75 eV": 29, "1 eV": 32, "1.25 eV": 29, "1.5 eV": 24, "2 eV": 18, "3 eV": 14, "5 eV": 12}, "colour_CIELAB": {"L*": 76, "a*": 1, "b*": 4, "C*": 4}, "sunlight_absorbed_by_an_opaque_piece_percent": 47, "daylight_through_a_10_nm_film_percent": 26, "width_of_hyperbolic_range_eV": 0.0, "absorption_of_a_small_sphere_in_water_um2_per_um3": {"400 to 700 nm": 14, "700 to 1350 nm": 5.0}, "mean_interband_ε2_from_800_to_2500_nm": 29}, "ground_state": {"method": "r²SCAN", "program": "dft", "energy_above_hull_meV_per_atom": 61, "magnetic_order": "none"}, "notes_on_the_results": {"notes": ["The free electrons' plasma energy is 3.17 eV (3.5 across c and 2.5 along c). The plasmon is given for light polarised across c, where the crystal conducts best. That polarisation's ε₁ first rises through zero at 0.73 eV, but with an ε₂ of 30 that is too damped to count as a plasmon. The lowest zero that is sharp, or has little loss, is the plasmon at 20.03 eV.", "For light polarised across c, the ε₂ of the transitions between bands is already over 1 at 0.3 eV, the lowest energy that is looked at, so no onset is given. A clear window, in which it stays under 1 just above the plasmon, is looked for only where the plasmon lies under 5 eV.", "At 633 nm, by axis, ε is 6.5 + 17i across c and −12 + 24i along c. Depending on the polarisation, it reflects 47% across c and 67% along c, a contrast of 20 points.", "The absorption of a small sphere of it in water has no strong, clear peak between 0.5 and 5 eV, but rises to 45 μm² per μm³ by 5 eV. The sphere's plasmon needs ε₁ near −3.5 and a small ε₂.", "From 1.73 eV to 2.51 eV, ε₁ is negative for one polarisation and positive for another, and that is the widest of several such stretches. But to count as hyperbolic it has to be larger in size than ε₂ in both, and no such range is 0.05 eV wide. Within that stretch it comes nearest at 2.07 eV, where ε is 6.8 + 17i across c and −7.2 + 17i along c."]}, "run_times": {"this_property": ["r²SCAN single point with independent-particle optics (8 atoms, 676 k-points, 101 bands, k·p interpolation between the k-points): 56 s on 4 vCPUs (Intel Xeon)."]}}